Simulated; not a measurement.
{"formula": "NdScO3", "space_group": "Pnma", "property": "relaxed structure and ground state", "method": {"name": "r²SCAN+D4", "program": "our DFT code", "in_general": "The crystal is relaxed with density functional theory in our DFT code, a plane-wave PAW code, using r²SCAN+D4, with spin. That is r²SCAN, a meta-GGA functional, with the D4 correction for dispersion forces. DFT starts from a learned potential's guess (PET-MAD or PET-OMat) where that lies near the starting structure, and from the starting structure too where the guess goes far. A few collinear magnetic orders are tried wherever a moment survives, and the relaxation keeps the starting symmetry unless such an order lowers it. All this is at 0 K, for perfectly ordered crystals, without zero-point energy, spin–orbit coupling or a Hubbard U. D4 adds an attraction between pairs of atoms, whose strength goes by their elements, their numbers of neighbours and their estimated charges, and a term for triples. For many elements the pairs' strength can change abruptly with the number of neighbours, which put steps of up to 40 meV per atom in the energies of their measured crystals as we scaled the cells. Such steps turned up with Be, Na, Mg, K, Ca, Cr, Mn, Fe, Co, Ni, Rb, Sr, Tc, Ru, Pd, In, Sn, Cs, Ba, Eu, Re, Os, Tl and Pb, though seldom with some of them. Smaller ones, of up to about 7 meV per atom, also turned up with some of the other elements, most often Mo and W.", "caveats": ["Holding 4f in the core leaves false steps in formation energy. Beyond La's own error against measurement, our sesquioxides in plain r²SCAN are bound too weakly by 0.4 eV for each Pr, 0.25 for Nd and 0.1 for Sm, and too strongly by up to 0.1 for Tb to Er and 0.2 for Tm.", "The steps are smaller in alloys. The energy above competing phases mostly cancels these steps. A frozen 4f shell overstates the lanthanides' contraction. In our r²SCAN tests against measured cells, insulators' volumes were typically 2% too large with Pr or Nd and 1 to 2% too small with Dy to Tm, against 0.5% too large with Y, La or Lu.", "Our PAW files hold the 4f electrons of Nd in the core, as those of a trivalent ion, so its 4f moments and levels are left out unless a method treats that shell by name."]}, "notes": ["Nd is calculated as trivalent, with its 4f electrons held in the core, so their moment and levels are left out. Its PAW file is pslibrary's, regenerated by Quantum ESPRESSO 7.5's atomic code with an added f projector that was set by agreement with VASP.", "Holding 4f in the core leaves false steps in formation energy. Beyond La's own error against measurement, our sesquioxides in plain r²SCAN are bound too weakly by 0.4 eV for each Pr, 0.25 for Nd and 0.1 for Sm, and too strongly by up to 0.1 for Tb to Er and 0.2 for Tm. Gd's and Lu's, with 4f in the valence, are 0.15 and 0.2 too weak on that scale. The steps are smaller in alloys. The energy above competing phases mostly cancels these steps. A frozen 4f shell overstates the lanthanides' contraction. In our r²SCAN tests against measured cells, insulators' volumes were typically 2% too large with Pr or Nd and 1 to 2% too small with Dy to Tm, against 0.5% too large with Y, La or Lu."], "structure": {"cell": {"a": 5.786, "b": 8, "c": 5.567}, "sites": [["Nd", "4c", 0.0561, 0.25, 0.4846], ["Sc", "4a", 0, 0, 0], ["O", "4c", 0.4606, 0.25, 0.6079], ["O", "8d", 0.2003, 0.5571, 0.699]], "relaxed_in": "r²SCAN+D4", "starting_structure": "a measured one from the Crystallography Open Database", "before_relaxation": {"space_group": "Pnma", "cell": {"a": 5.777, "b": 8.007, "c": 5.581}, "sites": [["Nd", "4c", 0.0526, 0.25, 0.4872], ["Sc", "4a", 0, 0, 0], ["O", "4c", 0.4573, 0.25, 0.6056], ["O", "8d", 0.1961, 0.5573, 0.6983]]}}, "values": {"volume_Å3_per_atom": 12.89, "density_g_per_cm3": 6.11, "formation_energy_eV_per_atom": -3.85, "band_gap_eV": 4.94, "least_direct_gap_eV": 4.94, "magnetic_order_without_4f_moments": "none"}, "measured": ["Measured at an unlisted temperature: a = 5.777 Å, b = 8.007 Å and c = 5.581 Å (Liferovich and Mitchell, Journal of Solid State Chemistry 177, 2188, 2004; COD 1532827). The relaxed volume is 0.2% smaller. In the measured cell, the relaxed fractional coordinates put every atom within 0.03 Å of its measured place."], "notes_on_the_results": {"notes": ["Relaxed NdScO₃: space group Pnma, 20 atoms in the primitive cell, 12.89 Å³ per atom, 6.11 g/cm³", "Neighbours: Nd has 8 O at 2.34 to 2.86 Å [1 more O at 3.34 Å]. Sc has 6 O (2 at 2.09, 2 at 2.10 and 2 at 2.11 Å) [ScO₆ octahedron]. O1 has 2 Sc at 2.10 Å (144° apart) and 2 Nd at 2.34 and 2.44 Å. O2 has 2 Sc at 2.09 and 2.11 Å (146° apart) and 3 Nd (1 at 2.37, 1 at 2.63 and 1 at 2.86 Å). The shortest Nd–Sc distance is 3.26 Å and Nd–Nd 3.90 Å.", "Formation energy: −3.850 eV per atom, from double hcp Nd (space group P6_3/mmc), hcp Sc (space group P6_3/mmc, ferromagnetic in r²SCAN+D4, unlike the real metal; the moments lower it by about 40 meV per atom) and O₂ molecules.", "Magnetism: no moments survive from a start with parallel spins. Nd's 4f moment is left out, since its 4f electrons are held in the core.", "Band gap (r²SCAN+D4): 4.94 eV, direct, at Γ."]}, "run_times": {"this_calculation": ["The learned potential PET-OMat, first guess at the structure, which DFT may not use (20 atoms): 8 s on 4 vCPUs (AMD EPYC).", "Our DFT code, r²SCAN+D4 single point, 2 runs (20 atoms): 23 s (150 k-points) and 45 s (36 k-points, spin-polarised) on 4 vCPUs.", "Our DFT code, r²SCAN+D4 relaxation (20 atoms, 36 k-points, 7 steps): 67 s on 4 vCPUs (Intel Xeon).", "Our DFT code, r²SCAN+D4 single point with band energies (20 atoms, 36 k-points, bands at 72 k-points): 6 s on 16 vCPUs (AMD EPYC).", "Our DFT code, r²SCAN+D4 single point with band energies (20 atoms, 36 k-points, bands at 4 k-points): 10 s on 4 vCPUs (AMD EPYC).", "Together these used 12 vCPU-minutes."]}}